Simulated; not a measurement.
{"formula": "RbGeVTe3", "space_group": "P2_1/m", "property": "orbital make-up of the electronic states", "method": {"name": "r²SCAN+rVV10, with Löwdin's projections of the states", "program": "our DFT code", "known_error": "In our tests on 61 crystals, our DFT code and VASP agreed within 0.05 eV on a centre and 1 point on a share nine times in ten, but another choice of orbitals often changes a share by 10 to 60% of itself, and typically moves a centre by 0.1 eV, or by 0.3 for an early metal's d and 0.7 for a metal's p."}, "notes": ["Our DFT code projects the states on free atoms' orbitals, made orthogonal by Löwdin's method, and our own script averages over energy, so counts and shares are approximate.", "A shell's centre is the mean energy of the middle 80% of its filled states, over all its element's atoms, and its marks are the means around their 10% and 90% points. Its count includes its share of the bonds, so a formally empty shell has one too.", "Energies are from the valence-band top, and states are counted down to −17 eV. A shell may have gaps between its marks, so its centre is a mean and needn't be a level. Weight in a distant band can pull a mark far out, and the centre too.", "The shares of the highest filled and the lowest empty state are means over any states that are degenerate with them. Those within 0.3 eV can differ, since a flatter band nearby can outweigh that state.", "The rest of the states lies in shells that aren't named, such as most elements' outer s, or in no orbital, as between the atoms. Most metals' empty p shells aren't projected on, so their neighbours' counts and shares take in part of that weight.", "These states are calculated without spin–orbit coupling, which would split Rb 4p and Te 5p.", "The remaining notes are on the crystal's structure and ground state.", "r²SCAN+rVV10 can choose the wrong magnetic order, or give one to a crystal that really has none."], "caution": "The crystal's structure or ground state is in some doubt; see the notes after the results.", "values": {"filled_shells": {"Rb 4p": {"electrons_per_atom": 6.0, "centre_eV": -12.08, "lower_mark_eV": -12.4, "upper_mark_eV": -11.7}, "Ge 4s": {"electrons_per_atom": 1.7, "centre_eV": -7.92, "lower_mark_eV": -12.3, "upper_mark_eV": -1.8}, "Ge 4p": {"electrons_per_atom": 2.4, "centre_eV": null, "lower_mark_eV": null, "upper_mark_eV": -1.1}, "V 3d": {"electrons_per_atom": 3.8, "centre_eV": -1.62, "lower_mark_eV": -3.7, "upper_mark_eV": -0.6}, "Te 5s": {"electrons_per_atom": 1.8, "centre_eV": -11.18, "lower_mark_eV": -12.4, "upper_mark_eV": -8.2}, "Te 5p": {"electrons_per_atom": 4.5, "centre_eV": -2.69, "lower_mark_eV": -4.7, "upper_mark_eV": -1.1}}, "shares_within_0.3_eV_of_the_valence_band_top_percent": {"Te 5p": 54, "V 3d": 17, "Ge 4p": 13, "Ge 4s": 12, "Te 5s": 1, "the rest": 4}, "shares_within_0.3_eV_of_the_conduction_band_bottom_percent": {"V 3d": 63, "Te 5p": 32, "Ge 4p": 1, "Te 5s": 1, "the rest": 3}, "shares_of_the_highest_filled_state_percent": {"Te 5p": 67, "Ge 4p": 13, "Ge 4s": 12, "Te 5s": 2, "V 3d": 1, "the rest": 4}, "shares_of_the_lowest_empty_state_percent": {"V 3d": 75, "Te 5p": 21, "Te 5s": 1, "the rest": 4}, "other_spins_edge_below_the_valence_band_top_eV": 0.02, "other_spins_edge_above_the_conduction_band_bottom_eV": 0.81, "top_and_bottom_have_opposite_spins": true}, "structure": {"cell": {"a": 9.137, "b": 4.067, "c": 11.12, "beta": 113.21}, "sites": [["Rb", "2e", 0.0656, 0.25, 0.2776], ["Ge", "2e", 0.4323, 0.25, 0.5493], ["V", "2e", 0.5243, 0.25, 0.1319], ["Te", "2e", 0.2864, 0.25, 0.8978], ["Te", "2e", 0.6404, 0.25, 0.7943], ["Te", "2e", 0.7484, 0.25, 0.4063]], "relaxed_in": "r²SCAN+rVV10", "starting_structure": "a calculated one from the Alexandria database"}, "ground_state": {"method": "r²SCAN+rVV10", "program": "our DFT code", "energy_above_hull_meV_per_atom": 42, "magnetic_order": "ferromagnetic", "kind_of_order_is_decided_in_this_method": false}, "notes_on_the_results": {"notes": ["Part of Ge 4p lies far down, among the s bands, which pull its lower mark down to −10.8 eV, and can pull its centre too, which comes out at −4.03 eV, so neither is given as a value.", "The highest energy at which Rb 4p holds most of the states is −11.81 eV, with no empty range between that and the next filled states.", "The remaining notes are on the crystal's structure and ground state.", "The magnetic order is undecided, since the lowest states are too close to rank with confidence.", "Calculated moments can open a gap as narrow as this crystal's in one that is really a metal, as r²SCAN's do in TaSe₂, though a real gap may also be wider."]}, "run_times": {"this_property": ["Our DFT code, r²SCAN+rVV10 single point with density of states (12 atoms, 84 k-points, 588-point k-mesh for the density of states, spin-polarised): 2.1 min on 16 vCPUs (Intel Xeon)."]}}